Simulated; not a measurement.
{"series": "Ions by the loss of L from GaMeL (L neutral), in the gas", "what_changes": "the ligand L", "about": "These values are gathered from the members' own records, and the series may have further members that aren't given here. A pair of members is compared in the methods that have both. The methods disagree on it if two put it in opposite orders, each by more than any stated margin, and it's otherwise too close to tell if one is within that margin. Signs are counted likewise. A percentage is null where the mean size is within the margin. Agreement between methods doesn't show that they're right.", "quantities": [{"quantity": "the threshold at 0 K of dissociative ionisation, in eV", "methods_and_checks": ["A threshold is the least energy that an electron has to bring for the parts at rest, with no barrier or resonance calculated, and a negative one means that the step gives out energy. Single points in PySCF, in a triple-zeta basis with diffuse functions (quadruple zeta for CCSD(T)), on ωB97X-D3(BJ) structures, with a shared spin–orbit shift and, unless the value is vertical, zero-point energy. A member may never have been made. Each ion has the lowest form that any start reached. Other isomers weren't searched for, and may lie lower. The check that follows covers only the members that are marked as within it. On 16 measured thresholds of dissociative ionisation (of halomethanes, three hydrides and three carbonyls), ωB97M-V is off by a mean of 0.25 eV (2.1%), which passes the limit of 3% that was set beforehand, as do its trends."], "members": [{"member": "e⁻ + GaMe(PH3) → GaMe⁺ + PH3 + 2 e⁻ (L = PH3, phosphine)", "ωB97M-V": 7.91, "PBE0-D3(BJ)": 7.88, "r²SCAN-D4": 7.87, "B2GP-PLYP-D3(BJ)": 7.91, "CCSD(T)": 7.98}, {"member": "e⁻ + GaMe(AsH3) → GaMe⁺ + AsH3 + 2 e⁻ (L = AsH3, arsine)", "ωB97M-V": 7.89, "PBE0-D3(BJ)": 7.85, "r²SCAN-D4": 7.83, "B2GP-PLYP-D3(BJ)": 7.9, "CCSD(T)": 7.95}, {"member": "e⁻ + GaMe(NH3) → GaMe⁺ + NH3 + 2 e⁻ (L = NH3, ammine)", "ωB97M-V": 8.11, "PBE0-D3(BJ)": 8.05, "r²SCAN-D4": 8.08, "B2GP-PLYP-D3(BJ)": 8.07, "CCSD(T)": 8.17}, {"member": "e⁻ + GaMe(NMe3) → GaMe⁺ + NMe3 + 2 e⁻ (L = NMe3, trimethylamine)", "ωB97M-V": 8.26, "PBE0-D3(BJ)": 8.2, "r²SCAN-D4": 8.23, "B2GP-PLYP-D3(BJ)": 8.28, "CCSD(T)": 8.38}, {"member": "e⁻ + GaMe(OH2) → GaMe⁺ + H2O + 2 e⁻ (L = OH2, aqua)", "ωB97M-V": 8.02, "PBE0-D3(BJ)": 7.92, "r²SCAN-D4": 7.96, "B2GP-PLYP-D3(BJ)": 7.96, "CCSD(T)": 8.07}], "agreement": {"margin": 0.05, "all methods": {"on_each_member's_sign": {"agree": 5, "disagree": 0}, "on_each_pair's_order": {"agree": 8, "disagree": 0, "too_close_to_tell": 2}}, "PBE0-D3(BJ) against ωB97M-V": {"on_each_member's_sign": {"agree": 5, "disagree": 0}, "on_each_pair's_order": {"agree": 8, "disagree": 0, "too_close_to_tell": 2}, "mean_difference": -0.058, "mean_absolute_difference_as_percent_of_the_mean_size": 0.7, "mean_absolute_difference_in_changes_between_members_as_percent_of_their_mean_size": 17.0}, "r²SCAN-D4 against ωB97M-V": {"on_each_member's_sign": {"agree": 5, "disagree": 0}, "on_each_pair's_order": {"agree": 9, "disagree": 0, "too_close_to_tell": 1}, "mean_difference": -0.044, "mean_absolute_difference_as_percent_of_the_mean_size": 0.5, "mean_absolute_difference_in_changes_between_members_as_percent_of_their_mean_size": 9.6}, "B2GP-PLYP-D3(BJ) against ωB97M-V": {"on_each_member's_sign": {"agree": 5, "disagree": 0}, "on_each_pair's_order": {"agree": 8, "disagree": 0, "too_close_to_tell": 2}, "mean_difference": -0.014, "mean_absolute_difference_as_percent_of_the_mean_size": 0.3, "mean_absolute_difference_in_changes_between_members_as_percent_of_their_mean_size": 22.3}, "CCSD(T) against ωB97M-V": {"on_each_member's_sign": {"agree": 5, "disagree": 0}, "on_each_pair's_order": {"agree": 9, "disagree": 0, "too_close_to_tell": 1}, "mean_difference": 0.072, "mean_absolute_difference_as_percent_of_the_mean_size": 0.9, "mean_absolute_difference_in_changes_between_members_as_percent_of_their_mean_size": 16.0}}}]}